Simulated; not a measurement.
{"formula": "RbPdTeO6", "space_group": "P312", "property": "plasma frequency and Fermi velocity", "method": {"name": "r²SCAN", "program": "The DFT code and BoltzTraP2 26.3.1", "known_error": "In our tests on 28 metals, its plasma frequencies missed the measured ones by 13% in the median and were mostly too high, most of all in the magnets Fe and FeSn, at 1.7 and 2.6 times the measured."}, "notes": ["BoltzTraP2 interpolated the bands from 432 irreducible k-points. The sums over the Fermi surface are at 300 K, without spin–orbit coupling. The plasma frequency is Drude's, unscreened. All electrons are taken to have one mean free path λ, which isn't calculated. Correlations that make electrons heavier are left out.", "These are the figures of the magnetic order that is given, and can change much with that order.", "The remaining notes are on the crystal's structure and ground state.", "Without a U, r²SCAN can turn an insulating oxide or halide with moments into a metal.", "r²SCAN can give a metal moments that are too large, or that the real one lacks, and can choose the wrong order."], "caution": "Some of these results are doubtful; see the notes after them.", "structure": {"cell": {"a": 5.177, "c": 6.441}, "sites": [["Rb", "1a", 0, 0, 0], ["Pd", "1d", "1/3", "2/3", 0.5], ["Te", "1f", "2/3", "1/3", 0.5], ["O", "6l", 0.3798, 0.0057, 0.67]], "relaxed_in": "r²SCAN", "starting_structure": "a calculated one from the Alexandria database"}, "values": {"plasma_frequency_eV": 0.39, "rms_fermi_velocity_1e5_m_per_s": 0.63, "resistivity_times_mean_free_path_1e-16_ohm_m2": 251, "lowest_plasma_frequency_eV": 0.15, "highest_plasma_frequency_eV": 0.47, "resistivity_times_mean_free_path_along_best_axis_1e-16_ohm_m2": 193, "resistivity_times_mean_free_path_along_worst_axis_1e-16_ohm_m2": 626, "spin_polarisation_of_current_percent": -100}, "ground_state": {"method": "r²SCAN", "program": "dft", "energy_above_hull_meV_per_atom": 85, "magnetic_order": "ferromagnetic", "kind_of_order_is_decided_in_this_method": false}, "notes_on_the_results": {"notes": ["The plasma frequency is 0.47 eV in the ab plane and 0.15 along c, with a root mean square of 0.39.", "The resistivity times λ is 193 × 10⁻¹⁶ Ω m² in the ab plane and 626 along c, with a harmonic mean of 251.", "The mean plasma frequency is 0.01 eV for the majority spin and 0.39 eV for the minority spin, which add in squares. In these sums the two spins have 0.00 and 0.24 states per eV and atom. With one relaxation time, the current's spin polarisation is 100%, in favour of the minority spin.", "A plasma frequency under 0.2 eV may be mostly the k-mesh's noise.", "The remaining notes are on the crystal's structure and ground state.", "The magnetic order is undecided, since the lowest states are too close to rank with confidence.", "The Pd ions lie on a symmetry axis and, by a rough count from the net moment, may have their d level partly filled. Uniform strains that split it led to no clearly lower state, but no run started from a Jahn–Teller distortion that alternates from ion to ion. So r²SCAN could have missed a gap that needs such a distortion, or an order of the orbitals or charges."]}, "run_times": {"this_property": ["r²SCAN single point with band energies, 5 runs (9 atoms, 768 k-points, spin-polarised): from 12 s (bands at 182 k-points) to 90 s (bands at 432 k-points) on 16 vCPUs, summing to 4.5 min.", "BoltzTraP2, band interpolation and Boltzmann transport, 3 runs (9 atoms, 5 bands): from 4 s (69 irreducible k-points) to 6 s (432 irreducible k-points) on 4 vCPUs (Intel Xeon), summing to 14 s.", "Together these used 73 vCPU-minutes."]}}